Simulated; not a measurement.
{"material": "Pt on Cd₂SeTe(001)", "family": "semiconductors under one contact", "design": {"semiconductor": "Cd2SeTe", "face": "(001)", "contact": "Pt"}, "name": "Pt on Cd₂SeTe(001)", "semiconductor": "Cd2SeTe", "semiconductor_face": "(001)", "contact": "Pt", "contact_structure": "fcc", "contact_space_group": "Fm-3m", "spin": "none, so any magnetic order is left out", "terminating_element": null, "segregated_element": null, "method": "Periodic cells of alternating semiconductor and contact, each with two interfaces and its own orientation of the contact, which takes the strain. The learned potential PET-MAD chose each cell's endings and arrangement. Our DFT code then relaxed all but the semiconductor's middle in r²SCAN (PAW, 480 eV). A barrier joins r²SCAN's Fermi level to the bulk's HSE06 band edges through the electrostatic potential in that middle, with spin–orbit coupling in the valence edge. It and the interface energy are means of the cell's two interfaces. The interface energy is against the bulk semiconductor and the strained contact, whose strain energy is the learned potential's, at the chemical potentials given, which are in the middle of any range that is left free, and against the pure element for any added atoms. That with no reservoir has each cell at the potentials that favour it least, of those that the two crystals allow with the difference between the two mixed elements held as given. A relaxation has settled once its forces are under 0.12 eV/Å and the next step promises under 0.03 eV, or once they are under 0.35 eV/Å and two steps have gained under 0.03 eV.", "check_against_measurements": {"summary": "The calculated electron barriers were compared with 84 published values, for cleanly laid metals and a few silicides on 16 semiconductors, and their difference between two semiconductors under one contact was 0.42 eV off (root mean square), or 0.38 eV without two partly finished cases. Diamond, SiC, GaN and ZnO were then set aside, as their barriers had been 0.6 to 1.2 eV off in separate checks of changing the contact, and on the other eleven it was 0.30 eV off, against 0.58 eV for predicting none, with barriers that were 0.16 eV too low on average, and nearly 0.4 eV on ZnS, ZnTe and CdTe. The difference between two contacts on one III–V crystal was worse than predicting none, and so was that between two nitrides or other such compounds on Si or Ge. On Ge, counting a later comparison, six of the seven contacts that were calculated under 0.35 eV measure 0.49 to 0.60. The ordered alloys, InAs, GaSb, AlSb, AlP, BP, BAs, BeTe, CdSe, the polar faces of CdS, compound contacts on any of these but Si and Ge, hole barriers, interface energies and the effect of changing the face are unchecked.", "properties": {"electron barrier": {"bar": "missed, with an error in a change of 0.42 eV, against a bar of 0.40 and 1.50 for predicting no change, once two partly finished cases are counted", "least_change_taken_as_resolved": "0.45 eV"}}, "failed": {"a barrier's change between two contacts on one III–V crystal": "an error in a change of 0.22 eV, against a bar of 0.40 and 0.17 for predicting no change", "a barrier's change between two nitrides or other such compounds on Si or Ge": "an error in a change of 0.36 eV, against a bar of 0.40 and 0.26 for predicting no change"}}, "notes": ["every interface is clean and at 0 K; the search lets the outer 3 to 4 Å of each crystal mix, which for a reactive metal can take up most or all of the contact, as that may be only 11 Å thick", "the search is short and can miss the lowest arrangement, and the barriers have no image lowering or band bending", "the k-mesh is shifted to leave out the zone's centre, so states at a band's very edge aren't sampled; a negative barrier means that the Fermi level lies in the band, and its size is rough", "VASP supplied the band edges' small steps from the k-mesh to the true extrema, and the spin–orbit shift", "the two mixed elements' chemical potentials differ as the energies of formation of CdSe and CdTe do, or as nearly as the contact allows", "Cd₂SeTe is an ordered crystal, which stands for the alloy with equal parts", "a parent compound's calculated gap is 0.2 to 0.4 eV too narrow, so this crystal's is probably narrower than the real alloy's"], "caution": "Some of these results are doubtful; see the notes after them.", "electron_barrier_eV": 0.16, "hole_barrier_eV": 0.94, "hse06_band_gap_eV": 1.1, "interface_energy_J_per_m2": 0.45, "interface_energy_with_no_reservoir_J_per_m2": 0.52, "values_are": "means over the cells", "cells_without_a_result": 0, "barrier_standard_error_eV": 0.14, "barrier_standard_error_is": "from the difference between a cell's two interfaces", "chemical_potentials_against_the_elements_eV": {"Cd": -0.55, "Se": -0.95, "Te": -0.55, "Pt": 0.0}, "cells": [{"contact_face": "(100)", "contact_strains_percent": [2.2, 2.2], "area_angstrom2": 40.5, "formula": "Cd18Pt35Se8Te8", "electron_barrier_eV": -0.04, "hole_barrier_eV": 1.14, "interface_energy_J_per_m2": 0.39, "k_mesh": [4, 4, 1], "largest_force_eV_per_angstrom": 0.04, "relaxation_settled": true, "thickest_mixed_layer_angstrom": 0.0, "contact_atoms": 35, "contact_atoms_over_3.6_angstrom_from_the_semiconductors": 25, "structure_from_the_learned_potential": {"lattice_angstrom": [[4.5, 4.501, 0.0], [-4.5, 4.501, 0.0], [-1.651, -1.051, 38.928]], "species": ["Pt", "Pt", "Pt", "Pt", "Pt", "Pt", "Pt", "Pt", "Pt", "Pt", "Te", "Cd", "Cd", "Cd", "Se", "Se", "Cd", "Cd", "Te", "Te", "Cd", "Cd", "Se", "Se", "Cd", "Cd", "Te", "Te", "Cd", "Cd", "Se", "Se", "Cd", "Cd", "Te", "Te", "Cd", "Cd", "Se", "Se", "Cd", "Cd", "Cd", "Te", "Pt", "Pt", "Pt", "Pt", "Pt", "Pt", "Pt", "Pt", "Pt", "Pt", "Pt", "Pt", "Pt", "Pt", "Pt", "Pt", "Pt", "Pt", "Pt", "Pt", "Pt", "Pt", "Pt", "Pt", "Pt"], "cartesian_positions_angstrom": [[-0.053, 6.918, -13.982], [-3.666, 5.155, -13.95], [1.667, 3.372, -13.92], [2.639, 6.014, -13.92], [-1.005, 4.159, -13.904], [-1.9, 6.003, -12.108], [3.536, 4.277, -12.053], [-2.741, 3.327, -11.907], [0.84, 5.092, -11.897], [-0.039, 2.47, -11.813], [-0.269, 6.952, -10.338], [2.735, 5.919, -9.986], [-3.359, 5.31, -9.952], [0.08, 3.849, -9.464], [2.139, 4.524, -7.812], [-2.069, 4.502, -7.833], [-2.25, 6.751, -6.324], [2.25, 6.751, -6.324], [0.0, 6.751, -4.631], [0.0, 2.25, -4.631], [0.0, 0.0, -2.94], [0.0, 4.501, -2.94], [2.25, 4.501, -1.47], [-2.25, 4.501, -1.47], [-2.25, 6.751, 0.0], [2.25, 6.751, 0.0], [0.0, 6.751, 1.693], [0.0, 2.25, 1.693], [0.0, 0.0, 3.384], [0.0, 4.501, 3.384], [2.25, 4.501, 4.854], [-2.25, 4.501, 4.854], [-2.25, 6.751, 6.324], [2.25, 6.751, 6.324], [-0.012, 6.735, 8.061], [0.005, 2.26, 7.99], [4.397, 4.554, 9.678], [-0.133, 4.44, 9.727], [2.182, 4.609, 11.182], [-2.366, 4.3, 11.213], [1.486, 6.653, 12.848], [-1.536, 5.559, 13.333], [3.532, 3.96, 13.358], [0.092, 2.457, 13.723], [0.104, 6.739, 15.193], [-3.534, 4.928, 15.28], [2.726, 5.856, 15.279], [1.912, 3.157, 15.436], [-0.861, 4.093, 15.487], [-2.704, 3.201, 17.286], [1.002, 5.03, 17.294], [3.648, 4.054, 17.302], [-1.713, 5.86, 17.331], [0.052, 2.244, 17.361], [-3.543, 4.979, 19.252], [0.061, 6.78, 19.244], [-0.838, 4.083, 19.232], [2.751, 5.889, 19.234], [1.855, 3.181, 19.244], [3.658, 4.082, 21.154], [-1.734, 5.875, 21.169], [-2.653, 3.177, 21.154], [0.968, 4.983, 21.157], [0.049, 2.284, 21.137], [1.855, 3.175, 23.063], [-3.538, 4.981, 23.075], [0.061, 6.774, 23.064], [-0.848, 4.067, 23.065], [2.765, 5.882, 23.065]]}, "structure_relaxed_in_r2scan": {"lattice_angstrom": [[4.5, 4.501, 0.0], [-4.5, 4.501, 0.0], [-1.662, -1.033, 38.849]], "species": ["Pt", "Pt", "Pt", "Pt", "Pt", "Pt", "Pt", "Pt", "Pt", "Pt", "Te", "Cd", "Cd", "Cd", "Se", "Se", "Cd", "Cd", "Te", "Te", "Cd", "Cd", "Se", "Se", "Cd", "Cd", "Te", "Te", "Cd", "Cd", "Se", "Se", "Cd", "Cd", "Te", "Te", "Cd", "Cd", "Se", "Se", "Cd", "Cd", "Cd", "Te", "Pt", "Pt", "Pt", "Pt", "Pt", "Pt", "Pt", "Pt", "Pt", "Pt", "Pt", "Pt", "Pt", "Pt", "Pt", "Pt", "Pt", "Pt", "Pt", "Pt", "Pt", "Pt", "Pt", "Pt", "Pt"], "cartesian_positions_angstrom": [[-0.054, 6.896, -13.975], [-3.657, 5.142, -13.951], [1.671, 3.361, -13.92], [2.647, 5.999, -13.922], [-1.0, 4.149, -13.91], [-1.904, 5.994, -12.092], [3.538, 4.271, -12.049], [-2.723, 3.319, -11.914], [0.847, 5.07, -11.906], [-0.036, 2.455, -11.809], [-0.241, 6.939, -10.365], [2.738, 5.889, -9.998], [-3.358, 5.286, -9.958], [0.062, 3.854, -9.474], [2.123, 4.531, -7.781], [-2.076, 4.51, -7.798], [-2.25, 6.751, -6.324], [2.25, 6.751, -6.324], [0.0, 6.751, -4.631], [0.0, 2.25, -4.631], [0.0, 0.0, -2.94], [0.0, 4.501, -2.94], [2.25, 4.501, -1.47], [-2.25, 4.501, -1.47], [-2.25, 6.751, 0.0], [2.25, 6.751, 0.0], [0.0, 6.751, 1.693], [0.0, 2.25, 1.693], [0.0, 0.0, 3.384], [0.0, 4.501, 3.384], [2.25, 4.501, 4.854], [-2.25, 4.501, 4.854], [-2.25, 6.751, 6.324], [2.25, 6.751, 6.324], [-0.01, 6.742, 8.057], [0.007, 2.267, 7.98], [4.416, 4.565, 9.688], [-0.111, 4.448, 9.736], [2.204, 4.618, 11.164], [-2.344, 4.298, 11.192], [1.5, 6.655, 12.873], [-1.56, 5.56, 13.356], [3.525, 3.964, 13.388], [0.088, 2.444, 13.761], [0.104, 6.74, 15.205], [-3.54, 4.922, 15.304], [2.72, 5.852, 15.308], [1.917, 3.158, 15.449], [-0.859, 4.105, 15.489], [-2.711, 3.202, 17.303], [1.008, 5.026, 17.317], [3.65, 4.055, 17.326], [-1.714, 5.853, 17.352], [0.053, 2.253, 17.377], [-3.548, 4.978, 19.26], [0.055, 6.773, 19.249], [-0.835, 4.078, 19.241], [2.752, 5.895, 19.232], [1.857, 3.177, 19.252], [3.657, 4.08, 21.129], [-1.731, 5.871, 21.134], [-2.671, 3.173, 21.129], [0.977, 4.986, 21.131], [0.039, 2.288, 21.112], [1.854, 3.175, 23.002], [-3.541, 4.994, 23.007], [0.052, 6.766, 23.017], [-0.858, 4.069, 22.999], [2.762, 5.884, 23.002]]}}, {"contact_face": "(100)", "contact_strains_percent": [0.2, 0.2], "area_angstrom2": 101.3, "formula": "Cd42Pt91Se20Te22", "electron_barrier_eV": 0.19, "hole_barrier_eV": 0.91, "interface_energy_J_per_m2": 0.44, "depth_of_the_deepest_atom_whose_bonding_differs_from_the_bulks_angstrom": 4.9, "k_mesh": [4, 4, 1], "largest_force_eV_per_angstrom": 0.053, "relaxation_settled": true, "thickest_mixed_layer_angstrom": 0.0, "contact_atoms": 91, "contact_atoms_over_3.6_angstrom_from_the_semiconductors": 65, "structure_from_the_learned_potential": {"lattice_angstrom": [[-9.0, 4.501, 0.0], [-4.5, -9.002, 0.0], [0.975, -5.694, 39.606]], "species": ["Pt", "Pt", "Pt", "Pt", "Pt", "Pt", "Pt", "Pt", "Pt", "Pt", "Pt", "Pt", "Pt", "Pt", "Pt", "Pt", "Pt", "Pt", "Pt", "Pt", "Pt", "Pt", "Pt", "Pt", "Pt", "Pt", "Te", "Te", "Te", "Cd", "Cd", "Cd", "Cd", "Cd", "Cd", "Se", "Se", "Se", "Se", "Se", "Cd", "Cd", "Cd", "Cd", "Cd", "Te", "Te", "Te", "Te", "Te", "Cd", "Cd", "Cd", "Cd", "Cd", "Se", "Se", "Se", "Se", "Se", "Cd", "Cd", "Cd", "Cd", "Cd", "Te", "Te", "Te", "Te", "Te", "Cd", "Cd", "Cd", "Cd", "Cd", "Se", "Se", "Se", "Se", "Se", "Cd", "Cd", "Cd", "Cd", "Cd", "Te", "Te", "Te", "Te", "Te", "Cd", "Cd", "Cd", "Cd", "Cd", "Se", "Se", "Se", "Se", "Se", "Cd", "Cd", "Te", "Cd", "Cd", "Cd", "Cd", "Te", "Te", "Te", "Pt", "Pt", "Pt", "Pt", "Pt", "Pt", "Pt", "Pt", "Pt", "Pt", "Pt", "Pt", "Pt", "Pt", "Pt", "Pt", "Pt", "Pt", "Pt", "Pt", "Pt", "Pt", "Pt", "Pt", "Pt", "Pt", "Pt", "Pt", "Pt", "Pt", "Pt", "Pt", "Pt", "Pt", "Pt", "Pt", "Pt", "Pt", "Pt", "Pt", "Pt", "Pt", "Pt", "Pt", "Pt", "Pt", "Pt", "Pt", "Pt", "Pt", "Pt", "Pt", "Pt", "Pt", "Pt", "Pt", "Pt", "Pt", "Pt", "Pt", "Pt", "Pt", "Pt", "Pt", "Pt"], "cartesian_positions_angstrom": [[-9.229, 3.116, -14.057], [-8.556, -2.462, -14.051], [-8.894, 0.328, -14.049], [-5.075, -7.601, -14.019], [-5.767, -2.072, -14.01], [-6.097, 0.717, -13.997], [-5.418, -4.858, -13.97], [-3.021, -1.751, -13.988], [-11.314, -2.761, -13.976], [-8.194, -5.251, -13.953], [-3.394, 1.008, -13.96], [-10.957, -5.536, -13.96], [-2.715, -4.515, -13.942], [-1.798, -0.216, -12.09], [-7.018, -3.69, -12.064], [-7.348, -0.84, -12.081], [-7.663, 1.93, -12.039], [-1.463, -2.934, -12.048], [-12.485, -4.338, -11.977], [-6.667, -6.397, -11.972], [-10.098, -1.248, -12.01], [-9.735, -3.993, -11.972], [-4.527, -0.503, -11.879], [-3.817, -6.035, -11.8], [-4.168, -3.33, -11.818], [-4.883, 2.212, -11.77], [-5.176, -7.715, -10.296], [-8.916, 0.393, -10.333], [-5.948, -2.112, -10.323], [-6.696, 3.268, -9.96], [-8.129, -5.063, -9.911], [-2.626, -1.731, -9.945], [-10.913, -2.613, -9.859], [-4.712, 0.805, -9.41], [-4.242, -4.693, -9.386], [-10.626, -4.429, -7.782], [-11.132, -0.044, -7.832], [-6.506, -4.597, -7.868], [-6.762, 0.098, -7.817], [-2.587, -0.087, -7.849], [-6.75, 2.25, -6.324], [-11.251, -2.25, -6.324], [-6.75, -6.751, -6.324], [-6.75, -2.25, -6.324], [-2.25, -2.25, -6.324], [-4.5, 2.25, -4.631], [-9.0, -2.25, -4.631], [-4.5, -6.751, -4.631], [-4.5, -2.25, -4.631], [-9.0, 2.25, -4.631], [-9.0, -4.501, -2.94], [-9.0, 0.0, -2.94], [-4.5, -4.501, -2.94], [-4.5, 0.0, -2.94], [0.0, 0.0, -2.94], [-11.251, -4.501, -1.47], [-11.251, 0.0, -1.47], [-6.75, -4.501, -1.47], [-6.75, 0.0, -1.47], [-2.25, 0.0, -1.47], [-6.75, 2.25, 0.0], [-11.251, -2.25, 0.0], [-6.75, -6.751, 0.0], [-6.75, -2.25, 0.0], [-2.25, -2.25, 0.0], [-4.5, 2.25, 1.693], [-9.0, -2.25, 1.693], [-4.5, -6.751, 1.693], [-4.5, -2.25, 1.693], [-9.0, 2.25, 1.693], [-9.0, -4.501, 3.384], [-9.0, 0.0, 3.384], [-4.5, -4.501, 3.384], [-4.5, 0.0, 3.384], [0.0, 0.0, 3.384], [-11.251, -4.501, 4.854], [-11.251, 0.0, 4.854], [-6.75, -4.501, 4.854], [-6.75, 0.0, 4.854], [-2.25, 0.0, 4.854], [-6.75, 2.25, 6.324], [-11.251, -2.25, 6.324], [-6.75, -6.751, 6.324], [-6.75, -2.25, 6.324], [-2.25, -2.25, 6.324], [-4.516, 2.336, 7.961], [-8.995, -2.168, 7.995], [-4.487, -6.86, 8.0], [-4.493, -2.27, 8.074], [-9.019, 2.293, 8.082], [-4.366, 0.11, 9.619], [-9.031, -4.406, 9.655], [-9.165, 0.047, 9.757], [-4.503, -4.626, 9.68], [-0.014, -0.004, 9.876], [-6.73, 0.185, 11.055], [-6.816, -4.731, 11.06], [-11.294, -0.639, 11.185], [-2.289, 0.199, 11.213], [-11.171, -4.555, 11.301], [-6.276, -2.305, 11.571], [-11.509, -2.848, 13.348], [-3.897, -1.998, 13.346], [-10.286, -5.675, 13.49], [-2.873, 1.088, 13.574], [-10.944, 0.17, 13.574], [-6.1, 0.422, 13.611], [-5.266, -5.173, 13.979], [-9.101, 2.971, 13.992], [-8.224, -2.516, 14.011], [-4.62, 2.091, 15.527], [-4.304, -0.645, 15.551], [-12.228, -4.442, 15.573], [-3.934, -3.457, 15.563], [-3.56, -6.258, 15.592], [-9.875, -1.329, 15.624], [-7.383, 1.779, 15.616], [-9.507, -4.16, 15.623], [-6.719, -3.814, 15.7], [-1.557, -0.294, 15.738], [-6.407, -6.624, 15.739], [-7.069, -0.966, 15.739], [-10.161, 1.403, 15.79], [-5.856, 0.548, 17.619], [-10.673, -5.684, 17.635], [-11.072, -2.938, 17.638], [-3.12, 0.855, 17.647], [-2.387, -4.67, 17.654], [-5.154, -4.979, 17.666], [-2.783, -1.905, 17.682], [-8.285, -2.611, 17.7], [-5.513, -2.22, 17.693], [-7.954, -5.386, 17.691], [-4.813, -7.761, 17.712], [-8.936, 2.98, 17.726], [-8.616, 0.185, 17.734], [-10.185, 1.386, 19.674], [-3.959, -3.45, 19.66], [-12.255, -4.478, 19.666], [-1.54, -0.34, 19.673], [-4.308, -0.688, 19.663], [-7.074, -1.019, 19.675], [-9.849, -1.395, 19.667], [-3.612, -6.217, 19.653], [-6.389, -6.572, 19.666], [-4.652, 2.074, 19.657], [-7.401, 1.758, 19.666], [-6.725, -3.801, 19.675], [-9.492, -4.164, 19.661], [-2.736, -1.92, 21.649], [-5.514, -2.229, 21.658], [-4.82, -7.775, 21.649], [-3.09, 0.851, 21.63], [-5.864, 0.541, 21.637], [-8.63, 0.186, 21.652], [-2.402, -4.681, 21.639], [-5.168, -5.0, 21.636], [-7.928, -5.371, 21.654], [-10.705, -5.703, 21.65], [-8.971, 2.956, 21.646], [-8.284, -2.596, 21.637], [-11.054, -2.941, 21.641], [-4.289, -0.7, 23.617], [-7.059, -1.009, 23.615], [-6.369, -6.576, 23.606], [-4.648, 2.071, 23.619], [-7.413, 1.756, 23.644], [-10.184, 1.383, 23.634], [-3.936, -3.457, 23.638], [-6.704, -3.783, 23.618], [-9.496, -4.156, 23.613], [-12.256, -4.494, 23.636], [-1.52, -0.356, 23.618], [-9.841, -1.382, 23.612], [-3.608, -6.218, 23.625]]}, "structure_relaxed_in_r2scan": {"lattice_angstrom": [[-9.0, 4.501, 0.0], [-4.5, -9.002, 0.0], [0.952, -5.709, 39.558]], "species": ["Pt", "Pt", "Pt", "Pt", "Pt", "Pt", "Pt", "Pt", "Pt", "Pt", "Pt", "Pt", "Pt", "Pt", "Pt", "Pt", "Pt", "Pt", "Pt", "Pt", "Pt", "Pt", "Pt", "Pt", "Pt", "Pt", "Te", "Te", "Te", "Cd", "Cd", "Cd", "Cd", "Cd", "Cd", "Se", "Se", "Se", "Se", "Se", "Cd", "Cd", "Cd", "Cd", "Cd", "Te", "Te", "Te", "Te", "Te", "Cd", "Cd", "Cd", "Cd", "Cd", "Se", "Se", "Se", "Se", "Se", "Cd", "Cd", "Cd", "Cd", "Cd", "Te", "Te", "Te", "Te", "Te", "Cd", "Cd", "Cd", "Cd", "Cd", "Se", "Se", "Se", "Se", "Se", "Cd", "Cd", "Cd", "Cd", "Cd", "Te", "Te", "Te", "Te", "Te", "Cd", "Cd", "Cd", "Cd", "Cd", "Se", "Se", "Se", "Se", "Se", "Cd", "Cd", "Te", "Cd", "Cd", "Cd", "Cd", "Te", "Te", "Te", "Pt", "Pt", "Pt", "Pt", "Pt", "Pt", "Pt", "Pt", "Pt", "Pt", "Pt", "Pt", "Pt", "Pt", "Pt", "Pt", "Pt", "Pt", "Pt", "Pt", "Pt", "Pt", "Pt", "Pt", "Pt", "Pt", "Pt", "Pt", "Pt", "Pt", "Pt", "Pt", "Pt", "Pt", "Pt", "Pt", "Pt", "Pt", "Pt", "Pt", "Pt", "Pt", "Pt", "Pt", "Pt", "Pt", "Pt", "Pt", "Pt", "Pt", "Pt", "Pt", "Pt", "Pt", "Pt", "Pt", "Pt", "Pt", "Pt", "Pt", "Pt", "Pt", "Pt", "Pt", "Pt"], "cartesian_positions_angstrom": [[-9.221, 3.121, -14.068], [-8.555, -2.468, -14.057], [-8.884, 0.326, -14.06], [-5.066, -7.591, -14.04], [-5.76, -2.05, -14.028], [-6.077, 0.736, -14.02], [-5.415, -4.84, -13.997], [-3.008, -1.737, -14.007], [-11.309, -2.74, -13.984], [-8.198, -5.24, -13.969], [-3.389, 1.026, -13.988], [-10.954, -5.524, -13.976], [-2.719, -4.503, -13.963], [-1.807, -0.191, -12.098], [-7.014, -3.688, -12.076], [-7.338, -0.838, -12.104], [-7.64, 1.933, -12.064], [-1.461, -2.906, -12.054], [-12.484, -4.337, -12.006], [-6.655, -6.377, -12.006], [-10.091, -1.234, -12.026], [-9.734, -3.99, -11.963], [-4.515, -0.477, -11.913], [-3.796, -6.021, -11.829], [-4.151, -3.323, -11.849], [-4.866, 2.237, -11.768], [-5.157, -7.686, -10.333], [-8.913, 0.411, -10.367], [-5.916, -2.106, -10.36], [-6.691, 3.307, -9.99], [-8.097, -5.061, -9.931], [-2.62, -1.678, -9.965], [-10.886, -2.603, -9.875], [-4.757, 0.801, -9.424], [-4.21, -4.675, -9.417], [-10.659, -4.437, -7.758], [-11.154, -0.049, -7.79], [-6.501, -4.6, -7.855], [-6.755, 0.084, -7.764], [-2.626, -0.101, -7.816], [-6.75, 2.25, -6.324], [-11.251, -2.25, -6.324], [-6.75, -6.751, -6.324], [-6.75, -2.25, -6.324], [-2.25, -2.25, -6.324], [-4.5, 2.25, -4.631], [-9.0, -2.25, -4.631], [-4.5, -6.751, -4.631], [-4.5, -2.25, -4.631], [-9.0, 2.25, -4.631], [-9.0, -4.501, -2.94], [-9.0, 0.0, -2.94], [-4.5, -4.501, -2.94], [-4.5, 0.0, -2.94], [0.0, 0.0, -2.94], [-11.251, -4.501, -1.47], [-11.251, 0.0, -1.47], [-6.75, -4.501, -1.47], [-6.75, 0.0, -1.47], [-2.25, 0.0, -1.47], [-6.75, 2.25, 0.0], [-11.251, -2.25, 0.0], [-6.75, -6.751, 0.0], [-6.75, -2.25, 0.0], [-2.25, -2.25, 0.0], [-4.5, 2.25, 1.693], [-9.0, -2.25, 1.693], [-4.5, -6.751, 1.693], [-4.5, -2.25, 1.693], [-9.0, 2.25, 1.693], [-9.0, -4.501, 3.384], [-9.0, 0.0, 3.384], [-4.5, -4.501, 3.384], [-4.5, 0.0, 3.384], [0.0, 0.0, 3.384], [-11.251, -4.501, 4.854], [-11.251, 0.0, 4.854], [-6.75, -4.501, 4.854], [-6.75, 0.0, 4.854], [-2.25, 0.0, 4.854], [-6.75, 2.25, 6.324], [-11.251, -2.25, 6.324], [-6.75, -6.751, 6.324], [-6.75, -2.25, 6.324], [-2.25, -2.25, 6.324], [-4.52, 2.336, 7.953], [-8.997, -2.154, 7.982], [-4.481, -6.848, 7.989], [-4.487, -2.261, 8.071], [-9.014, 2.294, 8.082], [-4.368, 0.114, 9.635], [-9.025, -4.392, 9.635], [-9.141, 0.047, 9.765], [-4.508, -4.619, 9.684], [-0.012, 0.004, 9.867], [-6.72, 0.177, 11.063], [-6.822, -4.727, 11.017], [-11.284, -0.622, 11.166], [-2.27, 0.325, 11.177], [-11.164, -4.538, 11.29], [-6.26, -2.322, 11.602], [-11.55, -2.866, 13.365], [-3.922, -1.995, 13.358], [-10.253, -5.675, 13.479], [-2.863, 1.053, 13.597], [-10.944, 0.16, 13.58], [-6.112, 0.424, 13.638], [-5.268, -5.18, 14.022], [-9.074, 2.961, 14.022], [-8.258, -2.537, 14.043], [-4.623, 2.083, 15.523], [-4.32, -0.634, 15.564], [-12.218, -4.457, 15.598], [-3.931, -3.462, 15.575], [-3.556, -6.277, 15.626], [-9.883, -1.327, 15.648], [-7.39, 1.751, 15.66], [-9.511, -4.192, 15.646], [-6.723, -3.816, 15.746], [-1.56, -0.3, 15.744], [-6.418, -6.637, 15.769], [-7.068, -0.977, 15.758], [-10.179, 1.399, 15.797], [-5.856, 0.552, 17.647], [-10.671, -5.682, 17.661], [-11.085, -2.945, 17.66], [-3.109, 0.846, 17.671], [-2.378, -4.672, 17.678], [-5.156, -4.973, 17.701], [-2.78, -1.912, 17.694], [-8.299, -2.62, 17.72], [-5.504, -2.206, 17.711], [-7.959, -5.396, 17.723], [-4.811, -7.767, 17.737], [-8.942, 2.977, 17.744], [-8.612, 0.181, 17.754], [-10.177, 1.377, 19.674], [-3.957, -3.44, 19.67], [-12.256, -4.47, 19.679], [-1.537, -0.349, 19.67], [-4.305, -0.686, 19.669], [-7.071, -1.019, 19.684], [-9.847, -1.409, 19.67], [-3.612, -6.2, 19.662], [-6.389, -6.569, 19.673], [-4.649, 2.073, 19.664], [-7.391, 1.767, 19.671], [-6.728, -3.792, 19.679], [-9.502, -4.168, 19.68], [-2.739, -1.918, 21.627], [-5.522, -2.218, 21.643], [-4.829, -7.767, 21.627], [-3.087, 0.848, 21.614], [-5.859, 0.55, 21.618], [-8.622, 0.183, 21.628], [-2.392, -4.676, 21.611], [-5.171, -4.988, 21.612], [-7.931, -5.38, 21.642], [-10.711, -5.695, 21.638], [-8.982, 2.961, 21.621], [-8.285, -2.607, 21.623], [-11.061, -2.938, 21.628], [-4.309, -0.694, 23.58], [-7.068, -1.004, 23.575], [-6.373, -6.577, 23.565], [-4.66, 2.069, 23.581], [-7.423, 1.764, 23.583], [-10.19, 1.374, 23.58], [-3.949, -3.445, 23.582], [-6.712, -3.793, 23.577], [-9.504, -4.168, 23.58], [-12.275, -4.48, 23.586], [-1.535, -0.36, 23.578], [-9.843, -1.389, 23.567], [-3.61, -6.206, 23.565]]}}, {"contact_face": "(100)", "contact_strains_percent": [0.2, 0.2], "area_angstrom2": 101.3, "formula": "Cd41Pt90Se20Te21", "electron_barrier_eV": 0.33, "hole_barrier_eV": 0.77, "interface_energy_J_per_m2": 0.51, "rough_electron_barriers_at_the_semiconductors_upper_and_lower_faces_from_the_field_in_its_middle_eV": [-0.1, 0.76], "depth_of_the_deepest_atom_whose_bonding_differs_from_the_bulks_angstrom": 5.0, "k_mesh": [4, 4, 1], "largest_force_eV_per_angstrom": 0.072, "relaxation_settled": true, "thickest_mixed_layer_angstrom": 0.0, "contact_atoms": 90, "contact_atoms_over_3.6_angstrom_from_the_semiconductors": 61, "structure_from_the_learned_potential": {"lattice_angstrom": [[-9.0, 4.501, 0.0], [-4.5, -9.002, 0.0], [3.711, 3.217, 39.082]], "species": ["Pt", "Pt", "Pt", "Pt", "Pt", "Pt", "Pt", "Pt", "Pt", "Pt", "Pt", "Pt", "Pt", "Pt", "Pt", "Pt", "Pt", "Pt", "Pt", "Pt", "Pt", "Pt", "Pt", "Pt", "Cd", "Pt", "Te", "Te", "Te", "Cd", "Cd", "Cd", "Cd", "Se", "Se", "Se", "Se", "Se", "Cd", "Cd", "Cd", "Cd", "Cd", "Te", "Te", "Te", "Te", "Te", "Cd", "Cd", "Cd", "Cd", "Cd", "Se", "Se", "Se", "Se", "Se", "Cd", "Cd", "Cd", "Cd", "Cd", "Te", "Te", "Te", "Te", "Te", "Cd", "Cd", "Cd", "Cd", "Cd", "Se", "Se", "Se", "Se", "Se", "Cd", "Cd", "Cd", "Cd", "Cd", "Te", "Te", "Te", "Te", "Te", "Cd", "Cd", "Cd", "Cd", "Cd", "Cd", "Se", "Se", "Se", "Se", "Se", "Cd", "Cd", "Cd", "Cd", "Cd", "Te", "Te", "Te", "Pt", "Pt", "Pt", "Pt", "Pt", "Pt", "Pt", "Pt", "Pt", "Pt", "Pt", "Pt", "Pt", "Pt", "Pt", "Pt", "Pt", "Pt", "Pt", "Pt", "Pt", "Pt", "Pt", "Pt", "Pt", "Pt", "Pt", "Pt", "Pt", "Pt", "Pt", "Pt", "Pt", "Pt", "Pt", "Pt", "Pt", "Pt", "Pt", "Pt", "Pt", "Pt", "Pt", "Pt", "Pt", "Pt", "Pt", "Pt", "Pt", "Pt", "Pt", "Pt", "Pt", "Pt", "Pt", "Pt", "Pt", "Pt", "Pt", "Pt", "Pt", "Pt", "Pt", "Pt", "Pt"], "cartesian_positions_angstrom": [[-8.132, 2.226, -13.81], [-0.532, 0.186, -13.827], [-2.97, -1.197, -13.828], [-3.964, -5.058, -13.764], [-5.442, -2.632, -13.788], [-1.586, -3.692, -13.769], [-6.437, -6.377, -13.755], [-10.183, -5.371, -13.71], [-11.571, -2.945, -13.73], [-4.398, 1.214, -13.733], [-6.797, -0.219, -13.754], [-7.836, -3.968, -13.701], [-9.189, -1.571, -13.638], [-12.131, -4.849, -11.839], [-3.46, -3.071, -11.892], [-1.145, -1.713, -11.873], [-5.908, -4.524, -11.768], [-2.506, 0.608, -11.81], [-4.427, -6.966, -11.797], [-4.924, -0.672, -11.809], [-8.661, 0.348, -11.771], [-6.185, 1.718, -11.636], [-9.768, -3.46, -11.682], [-8.38, -5.907, -11.576], [-11.117, -0.891, -11.379], [-7.427, -2.086, -11.497], [-6.287, -6.558, -10.094], [-8.271, 2.329, -10.109], [-5.266, -2.616, -10.08], [-11.883, -3.136, -9.662], [-8.684, -4.227, -9.341], [-4.523, 0.605, -9.428], [-8.733, -0.852, -9.286], [-10.877, -4.495, -7.703], [-11.107, -0.333, -8.163], [-6.656, -4.464, -7.69], [-6.666, 0.0, -7.781], [-2.37, 0.041, -7.863], [-6.75, 2.25, -6.324], [-11.251, -2.25, -6.324], [-6.75, -6.751, -6.324], [-6.75, -2.25, -6.324], [-2.25, -2.25, -6.324], [-4.5, 2.25, -4.631], [-9.0, -2.25, -4.631], [-4.5, -6.751, -4.631], [-4.5, -2.25, -4.631], [-9.0, 2.25, -4.631], [-9.0, -4.501, -2.94], [-9.0, 0.0, -2.94], [-4.5, -4.501, -2.94], [-4.5, 0.0, -2.94], [0.0, 0.0, -2.94], [-11.251, -4.501, -1.47], [-11.251, 0.0, -1.47], [-6.75, -4.501, -1.47], [-6.75, 0.0, -1.47], [-2.25, 0.0, -1.47], [-6.75, 2.25, 0.0], [-11.251, -2.25, 0.0], [-6.75, -6.751, 0.0], [-6.75, -2.25, 0.0], [-2.25, -2.25, 0.0], [-4.5, 2.25, 1.693], [-9.0, -2.25, 1.693], [-4.5, -6.751, 1.693], [-4.5, -2.25, 1.693], [-9.0, 2.25, 1.693], [-9.0, -4.501, 3.384], [-9.0, 0.0, 3.384], [-4.5, -4.501, 3.384], [-4.5, 0.0, 3.384], [0.0, 0.0, 3.384], [-11.251, -4.501, 4.854], [-11.251, 0.0, 4.854], [-6.75, -4.501, 4.854], [-6.75, 0.0, 4.854], [-2.25, 0.0, 4.854], [-6.75, 2.25, 6.324], [-11.251, -2.25, 6.324], [-6.75, -6.751, 6.324], [-6.75, -2.25, 6.324], [-2.25, -2.25, 6.324], [-4.492, 2.232, 7.976], [-8.994, -2.257, 8.08], [-4.503, -6.839, 8.067], [-4.504, -2.223, 8.019], [-9.009, 2.252, 8.019], [-4.688, -4.512, 9.624], [-8.664, 0.048, 9.693], [-4.443, 0.024, 9.713], [-8.855, -4.588, 9.716], [-0.165, -0.113, 9.834], [-11.203, -2.394, 11.149], [-2.21, -4.387, 10.902], [-11.233, -4.895, 11.075], [-2.365, 0.402, 11.312], [-6.58, -0.054, 11.349], [-6.719, -4.374, 11.324], [-7.222, -6.302, 13.157], [-6.347, -2.168, 13.137], [-5.812, 1.71, 13.254], [-3.729, -0.7, 13.309], [-2.854, -3.629, 13.324], [-9.107, -3.432, 13.71], [-9.183, 2.586, 13.711], [-3.87, -6.959, 13.787], [-4.604, -2.689, 15.208], [-9.459, -5.532, 15.216], [-7.016, -4.057, 15.28], [-3.577, 1.122, 15.319], [-5.953, -0.287, 15.306], [-8.355, -1.575, 15.359], [-9.818, 0.663, 15.379], [-13.306, -4.455, 15.415], [-2.178, -1.349, 15.423], [-5.764, -6.461, 15.447], [-7.342, 2.093, 15.448], [-10.899, -3.052, 15.479], [-3.257, -5.096, 15.497], [-4.081, -0.785, 17.34], [-5.472, 1.643, 17.349], [-6.49, -2.163, 17.346], [-8.96, -3.568, 17.37], [-7.587, -5.962, 17.37], [-5.195, -4.547, 17.365], [-7.868, 0.21, 17.383], [-2.746, -3.23, 17.395], [-1.717, 0.605, 17.417], [-10.308, -1.115, 17.419], [-11.351, -4.976, 17.437], [-9.282, 2.669, 17.437], [-3.774, -7.057, 17.441], [-10.847, -3.041, 19.384], [-13.288, -4.434, 19.402], [-7.374, 2.139, 19.394], [-9.806, 0.764, 19.39], [-3.247, -5.105, 19.378], [-5.673, -6.485, 19.387], [-3.59, 1.128, 19.377], [-2.215, -1.308, 19.372], [-4.636, -2.682, 19.357], [-7.053, -4.064, 19.356], [-9.465, -5.46, 19.384], [-5.991, -0.266, 19.368], [-8.415, -1.647, 19.371], [-3.754, -7.017, 21.345], [-1.67, 0.592, 21.366], [-9.299, 2.657, 21.355], [-2.735, -3.197, 21.359], [-5.144, -4.585, 21.357], [-7.569, -5.974, 21.35], [-5.478, 1.64, 21.373], [-4.11, -0.775, 21.338], [-6.523, -2.171, 21.347], [-8.941, -3.554, 21.351], [-11.368, -4.945, 21.382], [-7.889, 0.261, 21.377], [-10.326, -1.115, 21.35], [-5.668, -6.49, 23.319], [-3.576, 1.112, 23.335], [-2.227, -1.305, 23.327], [-4.636, -2.667, 23.349], [-7.033, -4.068, 23.344], [-9.454, -5.476, 23.358], [-7.361, 2.152, 23.37], [-5.985, -0.256, 23.364], [-8.404, -1.651, 23.313], [-10.846, -3.017, 23.3], [-13.275, -4.439, 23.332], [-9.796, 0.791, 23.347], [-3.246, -5.085, 23.327]]}, "structure_relaxed_in_r2scan": {"lattice_angstrom": [[-9.0, 4.501, 0.0], [-4.5, -9.002, 0.0], [3.693, 3.208, 39.045]], "species": ["Pt", "Pt", "Pt", "Pt", "Pt", "Pt", "Pt", "Pt", "Pt", "Pt", "Pt", "Pt", "Pt", "Pt", "Pt", "Pt", "Pt", "Pt", "Pt", "Pt", "Pt", "Pt", "Pt", "Pt", "Cd", "Pt", "Te", "Te", "Te", "Cd", "Cd", "Cd", "Cd", "Se", "Se", "Se", "Se", "Se", "Cd", "Cd", "Cd", "Cd", "Cd", "Te", "Te", "Te", "Te", "Te", "Cd", "Cd", "Cd", "Cd", "Cd", "Se", "Se", "Se", "Se", "Se", "Cd", "Cd", "Cd", "Cd", "Cd", "Te", "Te", "Te", "Te", "Te", "Cd", "Cd", "Cd", "Cd", "Cd", "Se", "Se", "Se", "Se", "Se", "Cd", "Cd", "Cd", "Cd", "Cd", "Te", "Te", "Te", "Te", "Te", "Cd", "Cd", "Cd", "Cd", "Cd", "Cd", "Se", "Se", "Se", "Se", "Se", "Cd", "Cd", "Cd", "Cd", "Cd", "Te", "Te", "Te", "Pt", "Pt", "Pt", "Pt", "Pt", "Pt", "Pt", "Pt", "Pt", "Pt", "Pt", "Pt", "Pt", "Pt", "Pt", "Pt", "Pt", "Pt", "Pt", "Pt", "Pt", "Pt", "Pt", "Pt", "Pt", "Pt", "Pt", "Pt", "Pt", "Pt", "Pt", "Pt", "Pt", "Pt", "Pt", "Pt", "Pt", "Pt", "Pt", "Pt", "Pt", "Pt", "Pt", "Pt", "Pt", "Pt", "Pt", "Pt", "Pt", "Pt", "Pt", "Pt", "Pt", "Pt", "Pt", "Pt", "Pt", "Pt", "Pt", "Pt", "Pt", "Pt", "Pt", "Pt", "Pt"], "cartesian_positions_angstrom": [[-8.115, 2.232, -13.822], [-0.531, 0.177, -13.844], [-2.961, -1.178, -13.846], [-3.966, -5.052, -13.805], [-5.438, -2.607, -13.809], [-1.581, -3.663, -13.801], [-6.447, -6.386, -13.789], [-10.174, -5.375, -13.737], [-11.562, -2.945, -13.748], [-4.399, 1.213, -13.76], [-6.789, -0.2, -13.771], [-7.838, -3.955, -13.728], [-9.187, -1.558, -13.657], [-12.109, -4.84, -11.864], [-3.465, -3.051, -11.927], [-1.143, -1.704, -11.87], [-5.897, -4.526, -11.829], [-2.511, 0.607, -11.826], [-4.42, -6.953, -11.831], [-4.91, -0.645, -11.791], [-8.64, 0.362, -11.797], [-6.161, 1.725, -11.638], [-9.747, -3.448, -11.684], [-8.376, -5.877, -11.637], [-11.1, -0.899, -11.487], [-7.408, -2.064, -11.54], [-6.301, -6.569, -10.15], [-8.26, 2.346, -10.147], [-5.275, -2.626, -10.126], [-11.843, -3.124, -9.707], [-8.73, -4.297, -9.33], [-4.5, 0.528, -9.38], [-8.735, -0.844, -9.316], [-10.933, -4.496, -7.693], [-11.085, -0.314, -8.124], [-6.701, -4.465, -7.673], [-6.667, 0.003, -7.766], [-2.362, 0.018, -7.816], [-6.75, 2.25, -6.324], [-11.251, -2.25, -6.324], [-6.75, -6.751, -6.324], [-6.75, -2.25, -6.324], [-2.25, -2.25, -6.324], [-4.5, 2.25, -4.631], [-9.0, -2.25, -4.631], [-4.5, -6.751, -4.631], [-4.5, -2.25, -4.631], [-9.0, 2.25, -4.631], [-9.0, -4.501, -2.94], [-9.0, 0.0, -2.94], [-4.5, -4.501, -2.94], [-4.5, 0.0, -2.94], [0.0, 0.0, -2.94], [-11.251, -4.501, -1.47], [-11.251, 0.0, -1.47], [-6.75, -4.501, -1.47], [-6.75, 0.0, -1.47], [-2.25, 0.0, -1.47], [-6.75, 2.25, 0.0], [-11.251, -2.25, 0.0], [-6.75, -6.751, 0.0], [-6.75, -2.25, 0.0], [-2.25, -2.25, 0.0], [-4.5, 2.25, 1.693], [-9.0, -2.25, 1.693], [-4.5, -6.751, 1.693], [-4.5, -2.25, 1.693], [-9.0, 2.25, 1.693], [-9.0, -4.501, 3.384], [-9.0, 0.0, 3.384], [-4.5, -4.501, 3.384], [-4.5, 0.0, 3.384], [0.0, 0.0, 3.384], [-11.251, -4.501, 4.854], [-11.251, 0.0, 4.854], [-6.75, -4.501, 4.854], [-6.75, 0.0, 4.854], [-2.25, 0.0, 4.854], [-6.75, 2.25, 6.324], [-11.251, -2.25, 6.324], [-6.75, -6.751, 6.324], [-6.75, -2.25, 6.324], [-2.25, -2.25, 6.324], [-4.492, 2.243, 7.971], [-8.991, -2.249, 8.079], [-4.502, -6.843, 8.064], [-4.504, -2.223, 8.012], [-9.007, 2.249, 8.011], [-4.68, -4.514, 9.614], [-8.674, 0.053, 9.704], [-4.456, 0.03, 9.701], [-8.858, -4.578, 9.717], [-0.153, -0.116, 9.83], [-11.223, -2.396, 11.184], [-2.214, -4.384, 10.903], [-11.228, -4.902, 11.055], [-2.364, 0.387, 11.285], [-6.584, -0.044, 11.337], [-6.706, -4.369, 11.307], [-7.193, -6.319, 13.14], [-6.36, -2.15, 13.177], [-5.796, 1.682, 13.292], [-3.732, -0.718, 13.321], [-2.853, -3.625, 13.338], [-9.077, -3.462, 13.753], [-9.202, 2.605, 13.757], [-3.841, -6.966, 13.834], [-4.598, -2.689, 15.225], [-9.482, -5.534, 15.294], [-7.006, -4.063, 15.321], [-3.585, 1.131, 15.292], [-5.963, -0.29, 15.323], [-8.355, -1.569, 15.363], [-9.814, 0.672, 15.393], [-13.283, -4.45, 15.484], [-2.188, -1.312, 15.449], [-5.768, -6.458, 15.441], [-7.34, 2.095, 15.455], [-10.876, -3.052, 15.527], [-3.239, -5.086, 15.512], [-4.082, -0.776, 17.356], [-5.464, 1.642, 17.362], [-6.487, -2.17, 17.362], [-8.946, -3.565, 17.423], [-7.577, -5.974, 17.389], [-5.188, -4.559, 17.388], [-7.867, 0.217, 17.398], [-2.755, -3.22, 17.414], [-1.709, 0.61, 17.439], [-10.287, -1.1, 17.451], [-11.346, -4.98, 17.49], [-9.293, 2.668, 17.468], [-3.756, -7.046, 17.477], [-10.832, -3.025, 19.423], [-13.275, -4.434, 19.42], [-7.374, 2.137, 19.406], [-9.809, 0.772, 19.395], [-3.255, -5.101, 19.385], [-5.676, -6.496, 19.386], [-3.588, 1.124, 19.378], [-2.22, -1.312, 19.386], [-4.643, -2.683, 19.364], [-7.049, -4.07, 19.371], [-9.46, -5.464, 19.407], [-5.98, -0.26, 19.354], [-8.396, -1.64, 19.384], [-3.752, -7.011, 21.336], [-1.678, 0.591, 21.349], [-9.312, 2.653, 21.338], [-2.749, -3.205, 21.337], [-5.158, -4.598, 21.333], [-7.575, -5.984, 21.333], [-5.489, 1.64, 21.35], [-4.109, -0.772, 21.315], [-6.515, -2.168, 21.333], [-8.933, -3.546, 21.342], [-11.375, -4.94, 21.377], [-7.884, 0.253, 21.355], [-10.317, -1.107, 21.346], [-5.683, -6.494, 23.276], [-3.603, 1.12, 23.302], [-2.239, -1.306, 23.292], [-4.644, -2.672, 23.298], [-7.041, -4.079, 23.292], [-9.465, -5.472, 23.311], [-7.377, 2.148, 23.313], [-5.986, -0.259, 23.321], [-8.393, -1.644, 23.295], [-10.842, -3.02, 23.272], [-13.299, -4.432, 23.287], [-9.813, 0.783, 23.297], [-3.26, -5.082, 23.283]]}}], "notes_on_the_results": {"notes": ["at electron barriers under 0.14 eV the Fermi level is inside r²SCAN's own conduction band, whose electrons may hold the barrier up", "the search could add or remove atoms at the chemical potentials given, as if from a reservoir, and the interface energy includes what that gained; had the two crystals been their only source, with pure elements left over or the alloy's proportions shifted, the same cells would give 0.52 J/m², or less if those elements reacted in turn", "along (001) this ordered alloy is a stack of pure planes, and the search tried only three of each face's four endings, so which parent compound's layer meets the contact, and a surplus of up to a plane, may come from that limit or from only a slight preference"]}, "run_times": ["structure search with the learned potential PET-MAD, 3 runs (69 to 175 atoms): 469 to 998 s each on 16 vCPUs (Intel Xeon).", "r²SCAN relaxation in our DFT code (69 atoms): 83 s on 16 vCPUs (AMD EPYC).", "r²SCAN single point in our DFT code (69 atoms): 195 s on 16 vCPUs (AMD EPYC).", "r²SCAN relaxation in our DFT code, 2 runs (172 to 175 atoms): 211 to 508 s each on 60 vCPUs (AMD EPYC).", "r²SCAN single point in our DFT code, 2 runs (172 to 175 atoms): 546 to 603 s each on 60 vCPUs (AMD EPYC)."]}